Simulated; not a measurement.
{"formula": "BaCuScTe2Se", "space_group": "Cmcm", "property": "point defect", "of": {"defect": "Sc vacancy"}, "method": {"name": "HSE06 supercell at one k-point, with the atoms held where r²SCAN+rVV10 left them after a search in PBEsol, and corrected for its size", "program": "VASP 6.6.1, with our DFT code for the band gap and the permittivities, our DFT code for the step to the valence-band top, and pydefect 0.10.1 for the correction", "known_error": "This sort of defect wasn't checked systematically, but donors' levels deeper than 0.1 eV were 0.3 eV from measured ones on average, and anion vacancies' 0.5 eV. Any check of this hybrid's levels against measurement, here or in the notes, used r²SCAN's step from the supercell's highest filled level to the valence-band top. None was repeated with the hybrid's own step, which is used here. That step is calculated in our DFT code, and is taken to be the same in VASP."}, "notes": ["Charges from +1 to −3 were calculated, in a supercell of 48 atoms whose images lie 9.6 Å apart. There, at one mean-value k-point, away from Γ, VASP relaxed 27 defect structures with PBEsol, and then, with r²SCAN+rVV10, the best at each charge that the defect held. A relaxation stops, often at its first step in the second functional, once it is predicted to gain under 4 meV more in the first or 8 meV in the second, and that gain is counted. One that runs out of steps may have up to 50 meV left. The size correction (after Kumagai and Oba) uses a static permittivity of 15 to 25 by axis.", "At a charge of −1 or above, the vacancy's holes can bond the anions around it in many ways. So further starting structures brought those anions together, or moved one towards the empty site. The most promising new structures, if any, were also relaxed in r²SCAN+rVV10, and count where it finds them clearly lower. A still lower one isn't ruled out.", "The remaining notes are on the crystal's structure and ground state.", "r²SCAN+rVV10 puts Cu's and Ag's filled d levels too high, so such a compound's gap is typically 0.6 to 1.1 eV too narrow, and can close.", "With spin–orbit coupling a gap in r²SCAN+rVV10 is usually too narrow, so it needn't be nearer the real one than the gap without."], "caution": "Some of these results are doubtful; see the notes after them.", "values": {"host_band_gap_eV": 1.01, "stable_charges": [1, -2, -3], "further_charges_may_be_stable": true, "transition_levels": [{"charges": "+1/-2", "above_valence_band_eV": 0.15, "below_conduction_band_eV": 0.86}, {"charges": "-2/-3", "above_valence_band_eV": 0.42, "below_conduction_band_eV": 0.59}]}, "structure": {"cell": {"a": 4.225, "b": 14.522, "c": 10.556}, "sites": [["Ba", "4c", 0, 0.2656, 0.25], ["Cu", "4c", 0, 0.5277, 0.25], ["Sc", "4a", 0, 0, 0], ["Te", "8f", 0, 0.3652, 0.5535], ["Se", "4c", 0, 0.9393, 0.25]], "relaxed_in": "r²SCAN+rVV10", "starting_structure": "a calculated one from the Open Quantum Materials Database"}, "ground_state": {"method": "r²SCAN+rVV10", "program": "our DFT code", "energy_above_hull_meV_per_atom": 4, "magnetic_order": "none"}, "notes_on_the_results": {"notes": ["VASP then ran HSE06 on five of the defect's structures and on the perfect cell, with the atoms held. Those are the states that were stable in r²SCAN or might become so, and the hybrid hasn't tested any other charge. The valence-band top is the perfect cell's highest level, moved by HSE06's own step from its k-point to the true top, and the gap of 1.0 eV is HSE06's by our DFT code. These values leave out spin–orbit coupling, which narrows the ground state's gap by 0.14 eV. The step from the perfect cell's highest filled level to the valence-band top is 0.36 eV, by two HSE06 runs in our DFT code on r²SCAN+rVV10's structures: the perfect supercell at its one k-point, and the crystal's own cell on a k-mesh. Having only one k-point shifts that level, usually downwards through the exact exchange, and counting the step from it cancels that error.", "A hybrid can put a charge's structures and spins in another order than r²SCAN+rVV10 does, and tends to favour bonds between anions. So any other one that r²SCAN+rVV10 had relaxed was to be repeated too, if by r²SCAN+rVV10's differences of energy it would come within 0.2 eV of being stable in HSE06, or within 0.8 eV where it has more such bonds than r²SCAN+rVV10's choice. That added one run, at a charge of −1, but that changes none of the stable states.", "As the Fermi level rises through the gap, the defect's charge goes from +1 to −2, then −3. (+1/−2) lies 0.15 eV above the valence-band top and 0.86 eV below the conduction-band bottom. It takes more than one electron at once (negative U), and there the charge 0 lies 0.17 eV higher by a hydrogen-like estimate and −1 lies 0.03 eV higher. (−2/−3) lies 0.42 eV above the valence-band top and 0.59 eV below the conduction-band bottom.", "Counting from the valence-band top, the study from r²SCAN+rVV10's energies, in the same gap, has (+1/−1) at 0.11 eV; (−1/−3) at 0.26 eV. Not all of that study's levels are settled.", "At a charge of −3, its 2 nearest Se (at first 2.78 Å away) move about 0.1 Å outwards, and its 4 nearest Te (at first 2.93 Å away) move about 0.05 Å outwards. At a charge of −2, with one unpaired electron and 38% of the atoms' spin on two Te, its 2 nearest Se (at first 2.78 Å away) move about 0.05 Å outwards, and its 4 nearest Te (at first 2.93 Å away) move by under 0.05 Å on average. At a charge of +1, one Te atom nearby moves 2.3 Å, into the empty site, and then has 1 Cu at 2.66 Å, 2 Se at 2.80 to 3.05 Å and 2 Te at 3.00 to 3.07 Å.", "At a charge of +1 it has in effect become Te on Sc's site beside a vacancy of Te. No barrier to that change was calculated, so a plain vacancy may persist, with other levels. Only the nearest neighbours are listed, so longer bonds may be left out."]}, "run_times": {"this_property": ["Our DFT code, r²SCAN single point, 2 runs (12 atoms): 16 s (48 k-points) and 30 s (144 k-points) on 4 vCPUs (AMD EPYC).", "Our DFT code, r²SCAN single point with band energies (12 atoms, 96 k-points, bands at 99 k-points): 16 s on 16 vCPUs (AMD EPYC).", "Our DFT code, r²SCAN single point with band energies (12 atoms, 96 k-points, bands at 8 k-points): 22 s on 4 vCPUs (AMD EPYC).", "Our DFT code, HSE06 single point with band energies (12 atoms, 81 k-points, bands at 1 k-point): 3.4 min on 16 vCPUs (AMD EPYC).", "Our DFT code, HSE06 single point (12 atoms, 81 k-points): 3.7 min on 16 vCPUs (AMD EPYC).", "Our DFT code, r²SCAN single point with band energies (12 atoms, 81 k-points, bands at 4 k-points): 14 s on 4 vCPUs (Intel Xeon).", "Our DFT code, r²SCAN DFPT Γ-point phonons, permittivity and Born charges with their ground state (12 atoms, 96 k-points, 324-point k-mesh for the density and further k-points of its own for the field's response): 3.1 min on 16 vCPUs (AMD EPYC).", "pydefect, finite-size charge corrections, 35 runs: 2 to 3 s each on 4 vCPUs (AMD EPYC), summing to 78 s.", "Our DFT code, HSE06 single point of the perfect supercell for the step to the valence-band top (48 atoms, 1 k-point): 83 s on 16 vCPUs (Intel Xeon).", "Our DFT code, HSE06 single point with band edges for the step to the valence-band top (12 atoms, 72 k-points): 87 s on 16 vCPUs (Intel Xeon).", "Its runs, timed or not, include those on the perfect crystal, and the semilocal search for the defect's structures."]}}